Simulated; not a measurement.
{"formula": "MgTa2O6", "space_group": "Pbcn", "property": "Seebeck coefficient against doping and temperature", "of": {"carriers": "electrons"}, "method": {"name": "Boltzmann equation at a constant relaxation time, on HSE06's bands with spin–orbit coupling, as our own script fitted them to its levels and r²SCAN's", "program": "The DFT code and BoltzTraP2 26.3.1", "known_error": "In our only tests with gaps over 1 eV in r²SCAN, on three oxides and TiCoSb, whose gaps reach 2.2 eV, it fell short of all 14 measured coefficients, typically by a third. Our checks add no k-points between the lines that a note describes, so a value can occasionally be off by several times what they show, above all where many bands cross near an edge, as in a supercell."}, "notes": ["Each mass is that of one parabolic band with as many electrons and the same conductivity or Seebeck coefficient.", "While one sign of carrier conducts, the coefficient depends on how the relaxation time changes with energy, and not on its length. The second set of values has scattering in proportion to the density of states, which in doped crystals missed measurements by more, nearly always falling short, and sometimes had the wrong sign.", "Doping only moves the Fermi level in the static crystal's bands, which is crude at 10²¹ per cm³. Phonon drag and polarons are left out, and whether the crystal can be so doped or so heated isn't calculated.", "The remaining notes are on the crystal's structure and ground state.", "In a wide-gap oxide of Ti, V, Nb, Ta, Mo or W, the gap in r²SCAN is typically 0 to 15% below the measured edge of absorption, by our tests."], "caution": "Some of these results are doubtful; see the notes after them.", "structure": {"cell": {"a": 14.19, "b": 5.713, "c": 5.038}, "sites": [["Mg", "4c", 0, 0.1606, 0.25], ["Ta", "8d", 0.1598, 0.3215, 0.7424], ["O", "8d", 0.0793, 0.1155, 0.5902], ["O", "8d", 0.0962, 0.3952, 0.0712], ["O", "8d", 0.2442, 0.3745, 0.4176]], "relaxed_in": "r²SCAN", "starting_structure": "a guess, made by putting other elements into another crystal's structure, and relaxing or resizing it with learned potentials"}, "values": {"net_doping_per_cm3": [1e+18, 1e+19, 1e+20, 1e+21], "seebeck_coefficient_microvolt_per_K": {"300 K": [-686, -488, -294, -122], "600 K": [-769, -571, -373, -180], "900 K": [-809, -610, -412, -216]}, "seebeck_coefficient_with_scattering_by_density_of_states_microvolt_per_K": {"300 K": [-618, -420, -229, -72], "600 K": [-712, -514, -316, -128], "900 K": [-761, -563, -365, -170]}, "seebeck_coefficient_by_axis_microvolt_per_K": {"a": {"300 K": [null, null, null, null], "600 K": [null, null, null, null], "900 K": [null, null, null, null]}, "b": {"300 K": [-691, -493, -300, -130], "600 K": [-783, -584, -387, -196], "900 K": [-820, -622, -424, -226]}, "c": {"300 K": [-686, -488, -294, -119], "600 K": [-762, -564, -366, -171], "900 K": [-802, -604, -406, -209]}}, "conductivity_over_relaxation_time_1e18_per_ohm_m_s": {"300 K": [0.011, 0.11, 1.0, 9.2], "600 K": [0.0076, 0.076, 0.75, 6.7], "900 K": [0.0054, 0.054, 0.54, 4.9]}, "conductivity_over_relaxation_time_by_axis_1e18_per_ohm_m_s": {"a": {"300 K": [null, null, null, null], "600 K": [null, null, null, null], "900 K": [null, null, null, null]}, "b": {"300 K": [0.011, 0.11, 1.1, 10], "600 K": [0.0089, 0.089, 0.88, 8.1], "900 K": [0.0067, 0.067, 0.67, 6.2]}, "c": {"300 K": [0.019, 0.19, 1.9, 17], "600 K": [0.013, 0.13, 1.3, 12], "900 K": [0.0093, 0.093, 0.92, 8.3]}}, "fermi_level_above_the_conduction_band_bottom_eV": {"300 K": [-0.14, -0.08, -0.02, 0.06], "600 K": [-0.35, -0.23, -0.11, 0.02], "900 K": [-0.58, -0.41, -0.23, -0.04]}, "conductivity_mass_in_electron_masses": {"300 K": [2.6, 2.6, 2.7, 3.1], "600 K": [3.7, 3.7, 3.7, 4.2], "900 K": [5.2, 5.2, 5.2, 5.7]}, "seebeck_mass_in_electron_masses": {"300 K": [4.4, 4.4, 4.5, 4.6], "600 K": [4.2, 4.2, 4.2, 4.0], "900 K": [3.8, 3.8, 3.8, 3.7]}, "highest_power_factor_over_relaxation_time_1e10_W_per_m_K2_s": {"300 K": 14, "600 K": 22, "900 K": 23}, "doping_at_that_power_factor_per_cm3": {"300 K": 7e+20, "600 K": 1e+21, "900 K": 1e+21}, "seebeck_coefficient_at_that_power_factor_microvolt_per_K": {"300 K": -151, "600 K": -184, "900 K": -216}, "gap_of_these_bands_eV": 5.78}, "ground_state": {"method": "r²SCAN", "program": "dft", "energy_above_hull_meV_per_atom": 0, "magnetic_order": "none"}, "notes_on_the_results": {"notes": ["The bands are r²SCAN's, corrected by a fit to HSE06's own levels at 36 k-points. Near the edges the fit misses a point that is left out of it by about 5 meV, on average.", "The bands have a gap of 5.78 eV, against a gap of 4.66 eV in r²SCAN with spin–orbit coupling.", "The sums count the calculated bands' states within 1.2 eV of the band edges, with BoltzTraP2's limit on the Fermi function's argument (fd._FD_XMAX) set to 60. For the second set, our script finds the mean squared velocity at each energy in bins of 0.005 meV, on up to eight randomly shifted k-meshes.", "BoltzTraP2 interpolated the bands from 306 k-points that symmetry leaves distinct, and misses further points near the edges by about 2 meV. The crystal's lattice planes lie up to 14.2 Å apart, so each k-point near a band edge was put on a line of 16 across the zone, at right angles to those planes. As a check, the sums were repeated with lines of half as many, and with a Fourier series that is smoother from one line to the next, each time with other random shifts. That changes the given tables of Seebeck coefficients and conductivities by 3% or less, with a coefficient's size taken as at least 86 μV/K and at most 500. Any that it changes by over 5%, or doesn't give, is null, as is an axis's coefficient wherever its conductivity is. So is any mass or power factor that rests on one, or itself changes by over 10%, or whose best doping isn't settled.", "The values without an axis are for grains of all orientations side by side. It can conduct under 5% as well along a as it does at best, so the coefficient there is of little use.", "The highest power factor is sought among the dopings of 10¹⁷ to 10²¹ per cm³ that give the coefficient the carriers' own sign, and leave the Fermi level within 0.5 eV of the gap. At 900 K it is still rising at one of those limits."]}, "run_times": {"this_property": ["r²SCAN+SOC single point with band energies, 6 runs (36 atoms, 24 k-points): from 23 s (bands at 6 k-points) to 83 s (bands at 32 k-points) on 16 vCPUs (Intel Xeon), summing to 5.2 min.", "Gaussian-process model of a hybrid's correction to the bands, 3 runs: 2 to 3 s each on 4 vCPUs (Intel Xeon), summing to 7 s.", "HSE06+SOC single point with band energies, 5 runs (36 atoms, 12 k-points, bands at 6 k-points, light settings): 68 s to 3.5 min each on 32 vCPUs, summing to 12 min.", "r²SCAN+SOC single point with band energies, 5 runs (36 atoms, 24 k-points): from 71 s (bands at 51 k-points) to 6.0 min (bands at 50 k-points) on 16 vCPUs (Intel Xeon), summing to 16 min.", "BoltzTraP2, band interpolation and Boltzmann transport, 3 runs (36 atoms, 36 bands): from 36 s (169 irreducible k-points) to 49 s (306 irreducible k-points) on 4 vCPUs (AMD EPYC), summing to 2.2 min.", "Together these used 12 vCPU-hours."]}}